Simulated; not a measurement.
{"formula": "SrCdB2O5", "space_group": "C2/c", "property": "electric field gradients and quadrupole couplings", "method": {"name": "r²SCAN", "program": "dft", "known_error": "In our tests on 74 crystals, 83 quadrupole couplings of various elements lay typically 10% from the measured ones, and within 25% four times in five, though small ones can be far off."}, "notes": ["The gradients are for atoms at rest. Vzz is the tensor's principal value of largest size. A coupling is the size of eQVzz/h, for the isotope's tabulated quadrupole moment Q (Stone, IAEA, INDC(NDS)-0833, 2021). A site's number counts its element's sites in the structure's order.", "The remaining notes are on the crystal's structure and ground state.", "The gap in r²SCAN is typically 20 to 30% too narrow, by our tests."], "values": {"sites": {"Sr1": {"Vzz_1e21_V_per_m2": -9.0, "asymmetry": 0.31, "isotope": "87Sr", "quadrupole_coupling_size_MHz": 66.4, "highest_NQR_line_MHz": 11.0}, "Sr2": {"Vzz_1e21_V_per_m2": 5.9, "asymmetry": 0.71, "isotope": "87Sr", "quadrupole_coupling_size_MHz": 43.5, "highest_NQR_line_MHz": 6.95}, "Cd": {"Vzz_1e21_V_per_m2": 6.81, "asymmetry": 0.57}, "B1": {"Vzz_1e21_V_per_m2": 2.59, "asymmetry": 0.47, "Vzz_axis": "at 90° to its shortest bond (to O)", "isotope": "11B", "quadrupole_coupling_size_MHz": 2.54, "highest_NQR_line_MHz": 1.32}, "B2": {"Vzz_1e21_V_per_m2": 2.66, "asymmetry": 0.54, "Vzz_axis": "at 90° to its shortest bond (to O)", "isotope": "11B", "quadrupole_coupling_size_MHz": 2.61, "highest_NQR_line_MHz": 1.36}, "O1": {"Vzz_1e21_V_per_m2": -7.95, "asymmetry": 0.41, "isotope": "17O", "quadrupole_coupling_size_MHz": 4.92, "highest_NQR_line_MHz": 1.43}, "O2": {"Vzz_1e21_V_per_m2": 8.75, "asymmetry": 0.78, "isotope": "17O", "quadrupole_coupling_size_MHz": 5.42, "highest_NQR_line_MHz": 1.49}, "O3": {"Vzz_1e21_V_per_m2": -5.6, "asymmetry": 0.5, "isotope": "17O", "quadrupole_coupling_size_MHz": 3.46, "highest_NQR_line_MHz": 0.995}, "O4": {"Vzz_1e21_V_per_m2": -6.4, "asymmetry": 0.66, "isotope": "17O", "quadrupole_coupling_size_MHz": 3.96, "highest_NQR_line_MHz": 1.11}, "O5": {"Vzz_1e21_V_per_m2": -5.71, "asymmetry": 0.67, "isotope": "17O", "quadrupole_coupling_size_MHz": 3.54, "highest_NQR_line_MHz": 0.988}}}, "structure": {"cell": {"a": 7.64, "b": 10.175, "c": 11.148, "beta": 99.21}, "sites": [["Sr", "4e", 0, 0.1311, 0.25], ["Sr", "4e", 0, 0.684, 0.25], ["Cd", "8f", 0.1635, 0.4017, 0.4429], ["B", "8f", 0.0928, 0.1361, 0.004], ["B", "8f", 0.228, 0.4035, 0.1688], ["O", "8f", 0.0612, 0.195, 0.4763], ["O", "8f", 0.1122, 0.1155, 0.8809], ["O", "8f", 0.1207, 0.4941, 0.6269], ["O", "8f", 0.2078, 0.3216, 0.2606], ["O", "8f", 0.2185, 0.0961, 0.0963]], "relaxed_in": "r²SCAN", "starting_structure": "a measured one from the Crystallography Open Database"}, "ground_state": {"method": "r²SCAN", "program": "dft", "energy_above_hull_meV_per_atom": 0, "magnetic_order": "none"}, "notes_on_the_results": {"notes": ["By Löwdin's projections, B1's p orbital along the axis of Vzz holds 0.55 electrons, and the two across it 0.64 each on average; B2's p orbital along the axis of Vzz holds 0.55 electrons, and the two across it 0.64 each on average. These counts move charge from anions to cations, so they compare only between sites with like neighbours, and to about 0.03 electron. In our tests an imbalance of under 0.2 electron followed the gradient poorly."]}, "run_times": {"this_property": ["r²SCAN single point with electric field gradients (36 atoms, 96 k-points): 19 s on 16 vCPUs (AMD EPYC).", "r²SCAN single point (36 atoms, 96 k-points): 26 s on 16 vCPUs (AMD EPYC).", "Together these used 12 vCPU-minutes."]}}